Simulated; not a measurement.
{"formula": "ZnSnAs2", "space_group": "I-42d", "property": "relaxed structure and ground state", "method": {"name": "BEEF-vdW", "program": "VASP 6.6.1", "in_general": "The crystal is relaxed with density functional theory in VASP, a plane-wave PAW code, using BEEF-vdW, a nonlocal van der Waals functional that was trained on molecules, solids and surfaces, with spin. DFT starts from a learned potential's guess (PET-MAD or PET-OMat) where that lies near the starting structure, and from the starting structure too where the guess goes far. A few collinear magnetic orders are tried wherever a moment survives, and the relaxation keeps the starting symmetry unless such an order lowers it. All this is at 0 K, for perfectly ordered crystals, without zero-point energy, spin–orbit coupling or a Hubbard U. VASP gives the energies, forces and stresses, and our own optimiser moves the atoms and the cell, with the stress corrected for the finite cutoff."}, "values": {"volume_Å3_per_atom": 26.87, "density_g_per_cm3": 5.16, "formation_energy_eV_per_atom": -0.194, "band_gap_eV": 0.0, "magnetic_order": "none"}, "structure": {"cell": {"a": 5.984, "c": 12.008}, "sites": [["Zn", "4a", 0, 0, 0], ["Sn", "4b", 0, 0, 0.5], ["As", "8d", 0.2275, 0.25, 0.125]], "relaxed_in": "BEEF-vdW", "starting_structure": "a measured one from the Crystallography Open Database", "before_relaxation": {"space_group": "I-42d", "cell": {"a": 5.851, "c": 11.702}, "sites": [["Zn", "4a", 0, 0, 0], ["Sn", "4b", 0, 0, 0.5], ["As", "8d", 0.237, 0.25, 0.125]]}}, "measured": ["Measured at an unlisted temperature: a = 5.851 Å and c = 11.702 Å (Pfister, Acta Crystallographica 16, 153, 1963; COD 2310651). The relaxed volume is 7.3% larger. In the measured cell, the relaxed fractional coordinates put every atom within 0.06 Å of its measured place."], "notes_on_the_results": {"notes": ["Relaxed ZnSnAs₂: space group I-42d, 8 atoms in the primitive cell, 26.87 Å³ per atom, 5.16 g/cm³", "Neighbours: Zn has 4 As at 2.52 Å [ZnAs₄ tetrahedron]. Sn has 4 As at 2.67 Å [SnAs₄ tetrahedron]. As has 2 Zn at 2.52 Å and 2 Sn at 2.67 Å.", "Formation energy: −0.194 eV per atom, from hcp Zn (space group P6_3/mmc), grey Sn (space group Fd-3m) and grey As (space group R-3m).", "Magnetism: no moments survive from a start with parallel spins.", "Band gap (BEEF-vdW): none, or under 0.05 eV, as the valence and conduction bands touch or nearly do. They are at most 0.01 eV apart, and the search goes no further. The density of states at the Fermi level, averaged over about 0.1 eV, is under 0.02 per eV per atom."]}, "run_times": {"this_calculation": ["VASP, BEEF-vdW single point, 2 runs (8 atoms): 50 s (3×3×3 k-mesh, spin-polarised, light settings) and 98 s (245 k-points) on 16 vCPUs.", "The learned potential PET-OMat, finite-difference Hessian to precondition DFT's relaxation (8 atoms): 9 s on 4 vCPUs (AMD EPYC).", "VASP, BEEF-vdW relaxation (8 atoms, 5×5×5 k-mesh, 3 steps): 2.7 min on 16 vCPUs (AMD EPYC).", "VASP, BEEF-vdW single point with band energies (8 atoms, 200 k-points, bands at 272 k-points): 8.4 min on 16 vCPUs (AMD EPYC).", "Together these used 3.6 vCPU-hours."]}}